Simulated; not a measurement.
{"material": "amorphous Zr₆₇B₂₂Nb₁₁", "family": "amorphous metals", "design": {"base": "Zr", "second": "Nb", "second_percent": 11, "third": "B", "third_percent": 22, "fourth": null, "fourth_percent": 0}, "nominal_atomic_percent": {"B": 22.0, "Nb": 11.0, "Zr": 67.0}, "method": "One cell of this glass, which learned potentials quenched from the melt and DFT then relaxed. One cell's values scatter about the glass's. So fast a quench leaves more disorder than a real glass has, and the composition may really crystallise or unmix. VASP then calculated the cells in r²SCAN at one k-point, without spin. A cell counts as relaxed if no force is over 0.15 eV/Å. A learned potential proposes how the ions follow a strain, and directions in which it slides are pinned. That can leave one cell's modulus a fifth too high. The moduli are Voigt's averages, an upper bound. Neighbours are counted within the mean of their solid-angle shells (but within 0.4 Å of the sum of their covalent radii for a pair of B or P with B, Si, P or Ge), and their means are over the atoms. The mean bond length is over all those pairs. The check against measurements used each kind of bond's median instead, and not this mean. The formation energy is from the elements' crystals and molecules, whose runs had their own cutoff and k-meshes, with no correction.", "check_against_measurements": {"summary": "Against measurements on amorphous metals, this method's mean error, and its root-mean-square error in a change, were: density 3% high and 9% (31 cases); Young's modulus 9% low and 17% (58 cases, and 2 with no value). Over amorphous materials of all sorts, they were 1% high and 2% for 50 bond lengths, and 1% high and 13% for 53 coordination numbers. No formation energy or thermal conductivity was compared. Magnetisations were compared almost only for alloys rich in Fe, Co and Ni. The spins start parallel, so a dilute alloy can keep a moment here and really be no ferromagnet, as Co₄₅Y₅₅ did, with 0.12 T.", "properties": {"density": {"bar": "missed, with an error in a change of 9%, against a bar of 5.5% and 80% for predicting no change", "least_change_taken_as_resolved": "10%"}, "Young's modulus": {"bar": "missed, with an error in a change of 17% (20% among films), against a bar of 11% and 81% for predicting no change", "least_change_taken_as_resolved": "22%"}}}, "atoms_in_the_cell": {"B": 21, "Nb": 11, "Zr": 65}, "density_g_per_cm3": 6.492, "youngs_modulus_gpa": null, "mean_coordination": 11.711, "mean_bond_length_angstrom": 3.007, "formation_energy_ev_per_atom": -0.118, "bulk_modulus_gpa": null, "shear_modulus_gpa": null, "failures": [], "structure_from_the_learned_potential": {"cubic_cell_side_angstrom": 12.279, "positions_angstrom": {"B": [[9.892, 1.305, 10.942], [7.736, 9.492, 8.63], [8.364, 3.794, 5.29], [8.655, 9.466, 5.214], [3.307, 10.24, 11.395], [2.212, 2.125, 9.657], [7.965, 0.885, 1.335], [10.696, 0.842, 3.516], [8.416, 1.068, 11.939], [6.373, 2.905, 8.079], [6.858, 10.771, 7.972], [4.72, 2.188, 1.18], [7.29, 3.979, 3.915], [1.654, 0.527, 4.246], [3.921, 0.641, 0.9], [10.443, 5.133, 7.293], [2.56, 6.623, 8.877], [9.463, 5.281, 5.759], [4.095, 3.931, 5.825], [3.763, 8.665, 11.77], [0.025, 4.242, 9.954]], "Nb": [[2.342, 4.414, 9.809], [2.71, 1.72, 2.583], [2.987, 11.231, 2.93], [10.351, 3.297, 9.182], [8.183, 4.474, 7.611], [10.701, 0.742, 8.633], [6.154, 2.844, 5.822], [2.352, 5.242, 6.946], [11.779, 7.959, 11.315], [7.055, 5.335, 11.415], [1.667, 10.893, 5.6]], "Zr": [[5.988, 0.672, 11.821], [7.013, 5.895, 5.366], [8.381, 1.551, 7.031], [2.166, 9.097, 9.72], [9.753, 5.77, 9.986], [7.012, 3.126, 1.149], [1.576, 8.366, 3.817], [10.387, 0.474, 1.06], [4.847, 3.601, 3.399], [4.942, 3.143, 10.429], [12.05, 4.804, 12.232], [10.653, 3.114, 5.728], [9.163, 11.187, 3.596], [10.6, 9.516, 1.25], [1.233, 0.037, 8.391], [12.033, 2.583, 2.673], [5.143, 4.984, 7.856], [2.552, 2.724, 12.272], [4.245, 9.511, 4.763], [9.641, 3.352, 0.177], [9.179, 10.794, 7.105], [7.805, 2.644, 10.074], [1.533, 8.18, 6.784], [8.534, 1.877, 3.644], [3.576, 2.423, 7.71], [11.51, 11.087, 10.886], [4.01, 10.804, 7.517], [6.78, 5.98, 2.396], [4.248, 7.749, 7.535], [1.829, 2.978, 5.082], [1.577, 12.123, 0.462], [9.538, 7.514, 7.104], [6.72, 8.832, 6.44], [11.689, 0.385, 5.666], [0.107, 11.394, 2.996], [11.874, 6.896, 2.083], [3.356, 0.089, 10.415], [11.999, 5.848, 5.359], [6.661, 11.617, 5.495], [5.795, 0.499, 2.659], [0.525, 3.129, 7.869], [3.883, 0.71, 5.236], [7.904, 10.788, 0.622], [9.272, 6.705, 0.695], [6.753, 9.115, 3.134], [1.852, 4.993, 2.663], [3.942, 7.601, 1.931], [0.082, 1.922, 10.9], [8.379, 11.711, 9.96], [6.528, 8.021, 0.097], [11.658, 9.638, 8.343], [9.638, 4.721, 3.251], [0.096, 6.328, 8.748], [11.29, 9.383, 5.223], [7.099, 7.062, 8.984], [9.32, 7.576, 3.889], [5.564, 9.875, 10.026], [5.847, 0.588, 8.45], [4.48, 6.704, 10.446], [9.228, 8.813, 10.439], [1.986, 6.605, 11.785], [3.89, 6.264, 4.782], [1.604, 9.285, 0.688], [4.44, 4.839, 0.658], [4.766, 10.47, 0.887]]}}, "structure_relaxed_by_dft": {"cubic_cell_side_angstrom": 12.245, "positions_angstrom": {"B": [[9.906, 1.251, 10.813], [7.732, 9.436, 8.597], [8.323, 3.812, 5.221], [8.501, 9.421, 5.181], [3.34, 10.202, 11.443], [2.275, 2.12, 9.732], [8.004, 1.059, 1.213], [10.732, 0.82, 3.489], [8.487, 0.983, 11.813], [6.378, 2.847, 7.988], [6.781, 10.677, 7.932], [4.673, 2.241, 1.129], [7.259, 4.013, 3.806], [1.651, 0.508, 4.254], [3.92, 0.653, 0.866], [10.452, 5.11, 7.262], [2.388, 6.711, 8.956], [9.486, 5.302, 5.722], [3.992, 3.767, 5.772], [3.819, 8.629, 11.805], [12.21, 4.304, 10.052]], "Nb": [[2.247, 4.411, 9.871], [2.705, 1.671, 2.579], [3.074, 11.258, 2.95], [10.309, 3.28, 9.152], [8.153, 4.453, 7.555], [10.667, 0.734, 8.558], [6.122, 2.867, 5.719], [2.406, 5.184, 7.093], [11.797, 8.119, 11.296], [7.087, 5.264, 11.272], [1.709, 10.873, 5.605]], "Zr": [[6.028, 0.775, 11.774], [7.058, 5.941, 5.331], [8.329, 1.481, 6.867], [2.109, 9.147, 9.813], [9.738, 5.76, 9.929], [6.942, 3.243, 1.186], [1.495, 8.229, 3.882], [10.428, 0.54, 1.057], [4.797, 3.636, 3.316], [4.869, 3.127, 10.319], [12.017, 4.664, 0.168], [10.608, 3.11, 5.659], [9.208, 11.162, 3.653], [10.486, 9.528, 1.194], [1.267, 0.097, 8.381], [12.057, 2.599, 2.737], [5.212, 4.938, 7.73], [2.48, 2.703, 0.052], [4.145, 9.335, 4.75], [9.508, 3.319, 0.049], [9.153, 10.769, 7.037], [7.799, 2.525, 9.907], [1.618, 8.131, 6.824], [8.549, 1.895, 3.571], [3.478, 2.381, 7.692], [11.412, 11.09, 10.845], [3.988, 10.72, 7.5], [6.751, 5.998, 2.355], [4.234, 7.679, 7.571], [1.754, 2.922, 5.111], [1.624, 11.94, 0.347], [9.465, 7.476, 7.133], [6.624, 8.752, 6.508], [11.703, 0.395, 5.643], [0.125, 11.287, 2.986], [11.872, 6.945, 2.012], [3.451, 0.078, 10.421], [12.022, 5.834, 5.406], [6.589, 11.507, 5.426], [5.828, 0.597, 2.612], [0.441, 3.233, 7.866], [3.922, 0.783, 5.241], [7.879, 10.859, 0.681], [9.196, 6.694, 0.66], [6.759, 9.107, 3.122], [1.8, 4.966, 2.692], [3.963, 7.515, 1.948], [0.075, 1.925, 10.854], [8.322, 11.65, 9.863], [6.46, 7.989, 0.131], [11.667, 9.629, 8.33], [9.613, 4.71, 3.185], [0.019, 6.351, 8.76], [11.312, 9.365, 5.356], [7.102, 7.028, 9.004], [9.376, 7.597, 3.917], [5.56, 9.819, 10.029], [5.801, 0.559, 8.327], [4.405, 6.686, 10.365], [9.176, 8.772, 10.394], [1.962, 6.631, 11.824], [3.847, 6.162, 4.875], [1.673, 9.243, 0.846], [4.426, 4.843, 0.58], [4.837, 10.506, 0.899]]}}, "notes_on_the_results": {"why_null": "Values of youngs_modulus_gpa, bulk_modulus_gpa and shear_modulus_gpa that aren't known to be sound are left out."}, "run_times": ["melt and quench on the learned potential PET-MAD-S 1.6, 6 runs (97 to 103 atoms): 7,190 to 8,065 s each on 4 vCPUs (AMD EPYC).", "r²SCAN relaxation in VASP, 6 runs (97 to 103 atoms): 1,632 to 6,782 s each on 16 vCPUs (AMD EPYC, Intel Xeon).", "r²SCAN elastic constants in VASP, 6 runs (97 to 103 atoms): 2,057 to 4,038 s each on 16 vCPUs (AMD EPYC, Intel Xeon)."]}